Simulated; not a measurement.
{"formula": "Pt2SbS4", "space_group": "I4_1/a", "property": "orbital make-up of the electronic states", "method": {"name": "r²SCAN, with Löwdin's projections of the states", "program": "our DFT code", "known_error": "In our tests on 61 crystals, our DFT code and VASP agreed within 0.05 eV on a centre and 1 point on a share nine times in ten, but another choice of orbitals often changes a share by 10 to 60% of itself, and typically moves a centre by 0.1 eV, or by 0.3 for an early metal's d and 0.7 for a metal's p."}, "notes": ["Our DFT code projects the states on free atoms' orbitals, made orthogonal by Löwdin's method, and our own script averages over energy, so counts and shares are approximate.", "A shell's centre is the mean energy of the middle 80% of its filled states, over all its element's atoms, and its marks are the means around their 10% and 90% points. Its count includes its share of the bonds, so a formally empty shell has one too.", "Energies are from the Fermi level, and states are counted down to −12 eV, or −17 for Sb 5s, Sb 5p and S 3p. A shell may have gaps between its marks, so its centre is a mean and needn't be a level. Weight in a distant band can pull a mark far out, and the centre too.", "Densities of states are of both spins, and are converged to about 5%, except beside narrow peaks and in dips. Those at the Fermi level are averaged over about 0.1 eV, so beside a steep edge they take in its tail.", "The rest of the states lies in shells that aren't named, such as most elements' outer s, or in no orbital, as between the atoms. Most metals' empty p shells aren't projected on, so their neighbours' counts and shares take in part of that weight.", "These states are calculated without spin–orbit coupling, which would split Pt 5d and Sb 5p."], "values": {"filled_shells": {"Pt 5d": {"electrons_per_atom": 8.6, "centre_eV": -3.08, "lower_mark_eV": -6.0, "upper_mark_eV": -1.0}, "Sb 5s": {"electrons_per_atom": 1.8, "centre_eV": -8.7, "lower_mark_eV": -12.5, "upper_mark_eV": -2.4}, "Sb 5p": {"electrons_per_atom": 2.4, "centre_eV": null, "lower_mark_eV": null, "upper_mark_eV": -1.7}, "S 3p": {"electrons_per_atom": 4.4, "centre_eV": -3.85, "lower_mark_eV": -6.9, "upper_mark_eV": -1.0}}, "states_at_the_fermi_level_per_eV_per_atom": 0.32, "mean_states_per_eV_per_atom_in_ranges_from_the_fermi_level": {"−1.5 to 0 eV": 0.67, "−0.3 to 0 eV": 0.42, "0 to 0.3 eV": 0.26, "0 to 1.5 eV": 0.13}, "shares_at_the_fermi_level_percent": {"S 3p": 57, "Pt 5d": 26, "Sb 5s": 12, "Sb 5p": 2, "the rest": 4}, "states_at_the_fermi_level_per_eV_per_atom_of_its_element": {"Pt 5d": 0.3, "Sb 5s": 0.26, "Sb 5p": 0.04, "S 3p": 0.32}}, "structure": {"origin_choice": 2, "cell": {"a": 6.744, "c": 11.837}, "sites": [["Pt", "8c", 0, 0, 0], ["Sb", "4b", 0, 0.25, 0.625], ["S", "16f", 0.1526, 0.0484, 0.8262]], "relaxed_in": "r²SCAN", "starting_structure": "a calculated one from the Alexandria database"}, "ground_state": {"method": "r²SCAN", "program": "our DFT code", "energy_above_hull_meV_per_atom": 61, "magnetic_order": "none"}, "notes_on_the_results": {"notes": ["Part of Sb 5p lies far down, among the s bands, which pull its lower mark down to −12.3 eV, and can pull its centre too, which comes out at −4.78 eV, so neither is given as a value.", "Within 1.5 eV of the Fermi level the density of states, per eV and atom and averaged over about 0.1 eV, is highest (1.02) at −1.10 eV. Unaveraged, it is under 0.002, as in a gap or a very light band, from about +0.53 to +1.08 eV."]}, "run_times": {"this_property": ["Our DFT code, r²SCAN single point with density of states (14 atoms, 6×6×6 k-mesh, 11×11×11 k-mesh for the density of states): 27 s on 16 vCPUs (AMD EPYC)."]}}